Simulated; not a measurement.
{"formula": "Ni3TeO6", "space_group": "R3", "property": "the gap and the moments in a hybrid functional", "method": {"name": "a hybrid functional, starting from the crystal as relaxed in r²SCAN+U (U = 2.4 eV on Ni)", "program": "dft", "settings": {"hybrid": "PBE0"}, "run_in": "PBE0", "as_run": ["The DFT code calculated the crystal as relaxed in r²SCAN+U, with no atom moved and in its magnetic order, in PBE0, which has 25% exact exchange at every range, with the rest of exchange and correlation from PBE."], "in_general": "Bands and any moments are made self-consistent in the hybrid from the ground state's magnetic order, with atoms held and without spin–orbit coupling. The less a crystal screens, the more exact exchange it needs. In our tests against 125 nonmagnetic solids' measured gaps, HSE06 was mostly nearer where PBE0 gave under 5 eV, which averaged 0.5 too wide. PBE0 was nearer above. Beyond 6.5 eV both fell short. The DFT code gives the levels and the moments, and our own scripts find the band edges among them."}, "notes": ["The DFT code calculated the crystal as relaxed in r²SCAN+U, with no atom moved and in its magnetic order, in PBE0, which has 25% exact exchange at every range, with the rest of exchange and correlation from PBE."], "structure": {"cell": {"a": 5.117, "c": 13.805}, "sites": [["Ni", "3a", 0, 0, 0], ["Ni", "3a", 0, 0, 0.2026], ["Ni", "3a", 0, 0, 0.4933], ["Te", "3a", 0, 0, 0.694], ["O", "9b", 0.0309, 0.6916, 0.7641], ["O", "9b", 0.0406, 0.3706, 0.2694]], "relaxed_in": "r²SCAN+U (U = 2.4 eV on Ni)", "starting_structure": "a measured one from the Crystallography Open Database"}, "values": {"band_gap_by_PBE0_in_eV": 4.11}, "notes_on_the_results": {"notes": ["Band gap (PBE0): 4.11 eV, indirect. The least direct gap is 4.19 eV. That is in the zone of the magnetic cell, which is twice as large as the crystal's primitive cell and folds its bands. r²SCAN+U's own gap is 2.37 eV, and its least direct gap is 2.44 eV.", "Moments in PBE0: Ni1 1.70 (1.68 before), Ni2 1.71 (1.70 before), Ni3 1.71 (1.69 before) μB, with a net moment of 0.00 μB per formula unit."]}, "run_times": {"this_calculation": ["PBE0 single point with band energies (20 atoms, 32 k-points, bands at 1 k-point, spin-polarised): 64 s on 16 vCPUs (AMD EPYC)."]}}